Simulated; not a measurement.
{"formula": "Cd2Ge2AsP3", "space_group": "C2", "property": "phonon spectrum", "method": {"name": "harmonic phonons by finite displacements in r²SCAN", "program": "The DFT code for the forces and phonopy 4.13 for the dynamical matrices, with our own scripts for the force constants, their interpolation and the sums", "known_error": "In our tests of r²SCAN on insulators without moments, the highest optical frequency at Γ, without any longitudinal shift, was typically 1.3% from the measured one (91 crystals) and the entropy at 298 K 1.2% (62), with nine in ten within about 6 and 4%, but one soft polar mode was 30% too low. Those tests had phonopy's usual interpolation, and not this one, which hasn't been tested against measurement. It's least sure for the softest sound waves, which it can make too stiff or too soft, and so for the displacements, above all in layers, chains or molecules."}, "notes": ["The force constants are from frozen waves at 6 distinct wavevectors, on a superlattice that is at least 11 Å across.", "The LO–TO splitting is from Born charges and ε∞ found by perturbation theory with r²SCAN.", "The optical frequencies at Γ are without the shift of the longitudinal modes.", "The sums over the modes are given whether or not the crystal survives to each temperature, and leave out anharmonicity and thermal expansion.", "An instability between the calculated wavevectors could be missed, as could a weak one to a uniform strain.", "The Debye temperature is that of a Debye spectrum with the same mean frequency, and can lie far from the usual one, which rests on the sound waves.", "Wavevectors q are in the reciprocal axes of the conventional cell."], "values": {"has_imaginary_modes": false, "highest_frequency_cm-1": 385, "optical_frequencies_at_gamma_cm-1": [59, 61, 82, 84, 110, 117, 167, 175, 198, 214, 243, 254, 277, 285, 292, 322, 339, 351, 355, 363, 375], "highest_longitudinal_frequency_at_gamma_cm-1": 385, "frequencies_at_zone_boundary_cm-1": {"q = (1, 0, 0)": [49, 54, 61, 66, 68, 69, 86, 95, 139, 145, 180, 194, 200, 249, 263, 273, 292, 296, 334, 346, 350, 363, 368, 371], "q = (1/2, 1/2, 1/2)": [49, 54, 56, 59, 66, 70, 98, 106, 147, 153, 185, 192, 202, 243, 260, 281, 287, 289, 334, 341, 351, 360, 365, 371], "q = (1, 0, 1/2)": [53, 58, 66, 74, 77, 92, 97, 109, 137, 148, 173, 175, 198, 242, 258, 258, 292, 294, 337, 347, 352, 355, 369, 378], "q = (0, 0, 1/2)": [55, 59, 66, 72, 75, 90, 105, 110, 124, 145, 170, 178, 208, 241, 256, 267, 289, 302, 321, 347, 355, 357, 372, 375], "q = (1/2, 1/2, 0)": [55, 56, 64, 75, 78, 90, 101, 108, 135, 144, 171, 186, 192, 244, 254, 276, 283, 291, 330, 341, 356, 364, 370, 374]}, "dispersion_cm-1": {"(ζ, 0, 0)": {"ζ = 0": [0, 0, 0, 59, 61, 82, 84, 110, 117, 167, 175, 200, 214, 243, 255, 277, 292, 300, 322, 339, 351, 355, 363, 382], "ζ = 1/4*": [21, 21, 34, 59, 60, 80, 84, 106, 113, 169, 179, 200, 208, 243, 257, 276, 292, 299, 324, 341, 351, 356, 363, 381], "ζ = 1/2*": [39, 40, 56, 60, 62, 76, 87, 100, 106, 174, 186, 192, 201, 245, 261, 274, 292, 298, 328, 345, 349, 359, 363, 379], "ζ = 3/4*": [48, 52, 59, 62, 67, 72, 89, 98, 114, 167, 180, 192, 200, 248, 263, 273, 292, 297, 332, 347, 348, 363, 364, 375], "ζ = 1": [49, 54, 61, 66, 68, 69, 86, 95, 139, 145, 180, 194, 200, 249, 263, 273, 292, 296, 334, 346, 350, 363, 368, 371]}, "(0, ζ, 0)": {"ζ = 0": [0, 0, 0, 59, 61, 82, 84, 110, 118, 169, 175, 198, 214, 244, 254, 282, 285, 292, 325, 339, 351, 357, 375, 376], "ζ = 1/4*": [37, 40, 61, 63, 64, 84, 87, 109, 116, 166, 170, 195, 206, 243, 254, 280, 284, 291, 327, 338, 357, 357, 374, 375], "ζ = 1/2*": [53, 60, 61, 71, 87, 92, 96, 106, 129, 157, 163, 190, 192, 245, 254, 280, 281, 291, 333, 337, 356, 364, 371, 373], "ζ = 3/4*": [54, 59, 63, 69, 75, 79, 90, 100, 144, 149, 169, 189, 196, 248, 258, 276, 290, 292, 336, 342, 353, 366, 368, 370], "ζ = 1": [49, 54, 61, 66, 68, 69, 86, 95, 139, 145, 180, 194, 200, 249, 263, 273, 292, 296, 334, 346, 350, 363, 368, 371]}, "(0, 0, ζ)": {"ζ = 0": [0, 0, 0, 59, 61, 82, 84, 110, 117, 167, 176, 198, 214, 243, 255, 277, 287, 297, 322, 349, 355, 358, 363, 375], "ζ = 1/8*": [20, 25, 38, 60, 62, 81, 84, 109, 116, 166, 176, 197, 212, 243, 257, 273, 291, 296, 322, 348, 355, 357, 364, 375], "ζ = 1/4*": [37, 46, 60, 65, 71, 82, 87, 107, 114, 162, 175, 191, 209, 242, 261, 267, 292, 296, 322, 348, 355, 357, 367, 375], "ζ = 3/8*": [49, 60, 61, 69, 78, 86, 106, 107, 112, 154, 171, 182, 208, 241, 258, 266, 290, 300, 322, 347, 355, 357, 370, 375], "ζ = 1/2": [55, 59, 66, 72, 75, 90, 105, 110, 124, 145, 170, 178, 208, 241, 256, 267, 289, 302, 321, 347, 355, 357, 372, 375]}}, "density_of_states": {"bin_width_cm-1": 20, "percent_of_modes": [0, 1, 9, 12, 7, 6, 2, 4, 6, 6, 2, 0, 8, 4, 9, 0, 5, 10, 10, 0]}, "mean_frequency_cm-1": 205, "mean_frequency_by_element_cm-1": {"Cd": 100, "Ge": 190, "As": 178, "P": 294}, "debye_temperature_of_the_mean_frequency_K": 393, "widest_gap_cm-1": 27, "branch_groups": [{"branches": 13, "range_cm-1": [0, 214], "kinetic_energy_percent": {"Cd": 43, "Ge": 31, "As": 15, "P": 11}}, {"branches": 5, "range_cm-1": [241, 302], "kinetic_energy_percent": {"P": 56, "As": 20, "Ge": 18}}, {"branches": 6, "range_cm-1": [321, 385], "kinetic_energy_percent": {"P": 80, "Ge": 18}}], "zero_point_energy_meV_per_atom": 38.1, "vibrational_free_energy_meV_per_atom": {"50 K": 37, "100 K": 33, "200 K": 15, "298 K": -13, "600 K": -140, "1000 K": -367}, "vibrational_entropy_J_per_K_mol_atoms": {"50 K": 4.2, "100 K": 11.2, "200 K": 23.0, "298 K": 31.6, "600 K": 48.1, "1000 K": 60.6}, "isochoric_heat_capacity_J_per_K_mol_atoms": {"50 K": 7.0, "100 K": 13.5, "200 K": 20.2, "298 K": 22.6, "600 K": 24.3, "1000 K": 24.7}, "isochoric_specific_heat_at_298_K_J_per_g_K": 0.335, "mean_on_site_force_constant_N_per_m": {"Cd": 94, "Ge": 196, "As": 165, "P": 172}, "rms_displacement_along_one_axis_at_298_K_Å": {"Cd": 0.115, "Ge": 0.087, "As": 0.093, "P": 0.092}, "rms_displacement_along_one_axis_at_0_K_Å": {"Cd": 0.044, "Ge": 0.041, "As": 0.041, "P": 0.049}, "rms_displacement_by_axis_at_298_K_Å": {"Cd": {"a": 0.119, "b": 0.113, "c": 0.112}, "Ge": {"a": 0.086, "b": 0.089, "c": 0.088}, "As": {"a": 0.102, "b": 0.09, "c": 0.092}, "P": {"a": 0.092, "b": 0.091, "c": 0.09}}}, "structure": {"cell": {"a": 12.357, "b": 5.797, "c": 5.834, "beta": 117.71}, "sites": [["Cd", "4c", 0.1293, 0, 0.8706], ["Ge", "4c", 0.1266, 0.4874, 0.3812], ["As", "2a", 0, 0.7151, 0], ["P", "2b", 0, 0.2738, 0.5], ["P", "4c", 0.2495, 0.2395, 0.2846]], "relaxed_in": "r²SCAN", "starting_structure": "a calculated one from the Open Quantum Materials Database"}, "ground_state": {"method": "r²SCAN", "program": "dft", "energy_above_hull_meV_per_atom": 3, "magnetic_order": "none"}, "notes_on_the_results": {"notes": ["For the interpolation, each force constant, apart from the dipoles' part, which is summed by Ewald's method, is shared among its pair's periodic images, with weights that fall as the seventh power of their distance, and the shares are then adjusted to meet Born and Huang's conditions of rotational invariance and zero stress. That leaves the modes at the superlattice's own wavevectors as they were calculated.", "The zone's boundary is listed only where a wave doubles the cell. The softest mode there has 75% of its kinetic energy on Cd and 20% on As. Cd moves furthest.", "The dispersion's lines are in the reciprocal axes of the conventional cell, and run from Γ up to the wave that doubles the primitive cell. A point with * is interpolated, which is least sure for the lowest branches, and can make a real mode imaginary, or an imaginary one real. At ζ = 0 the longitudinal modes have their shift for that direction.", "The remaining notes are on the crystal's structure and ground state.", "At its size, the gap in r²SCAN is typically 20 to 40% too narrow, by our tests, and can be under half the real one."]}, "run_times": {"this_property": ["r²SCAN single point (8 atoms, 288 k-points): 41 s on 4 vCPUs (AMD EPYC).", "r²SCAN single point, 113 runs: from 14 s (8 atoms, 288 k-points) to 42 s (16 atoms, 144 k-points) on 16 vCPUs, summing to 48 min.", "r²SCAN DFPT permittivity and Born charges with their ground state (8 atoms, 128 k-points, further k-points of its own for the field's response): 10 min on 4 vCPUs (AMD EPYC).", "phonopy, phonon spectrum and thermal properties from given force constants (8 atoms): 2 s on 4 vCPUs (AMD EPYC).", "phonopy, phonon spectrum and thermal properties from given force constants (8 atoms): 13 s on 1 vCPU (Intel Xeon).", "phonopy, phonon density of states from given force constants (8 atoms): 5 s on 1 vCPU (Intel Xeon).", "phonopy, phonon dispersion from given force constants (8 atoms): 1 s on 1 vCPU (Intel Xeon).", "Together these used 14 vCPU-hours."]}}